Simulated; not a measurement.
{"formula": "CaLa3In2", "space_group": "Pmma", "property": "Bader charges", "method": {"name": "r²SCAN, with Bader's analysis of the density", "program": "our DFT code", "known_error": "In our tests on over 100 crystals, our DFT code's and VASP's mean charges of an element differed by 0.01 e in the median, and by about 0.3 e at most, in perchlorates, where our DFT code's match a calculation with all the electrons."}, "notes": ["Sites are numbered by element in the order of the structure's list, and are given only where an element's atoms differ by 0.05 e or more.", "A Bader charge is not an oxidation state: in a salt it's usually smaller, and in an alloy it also counts how the atoms share the space.", "Our own script averages the atoms' charges, and gives any maximum of the density on a bond between two like atoms of a non-metal or metalloid to those atoms.", "Electrons between the atoms, as in an electride, count as an atom's unless the density has a maximum there.", "The remaining notes are on the crystal's structure and ground state.", "r²SCAN can give a metal moments that are too large, or that the real one lacks, and can choose the wrong order."], "structure": {"cell": {"a": 7.071, "b": 5.664, "c": 19.617}, "sites": [["Ca", "2a", 0, 0, 0], ["Ca", "2c", 0, 0, 0.5], ["La", "2e", 0.25, 0, 0.3317], ["La", "2e", 0.25, 0, 0.8355], ["La", "2f", 0.25, 0.5, 0.0853], ["La", "2f", 0.25, 0.5, 0.5798], ["La", "4j", 0.0258, 0.5, 0.7494], ["In", "2e", 0.25, 0, 0.1656], ["In", "2e", 0.25, 0, 0.6651], ["In", "2f", 0.25, 0.5, 0.4156], ["In", "2f", 0.25, 0.5, 0.9192]], "relaxed_in": "r²SCAN", "starting_structure": "a calculated one from the Alexandria database"}, "values": {"mean_charges_e": {"Ca": 1.19, "La": 0.95, "In": -2.02}, "charges_of_unlike_sites_e": {"La1": 1.07, "La2": 1.0, "La3": 1.08, "La4": 1.03, "La5": 0.75, "In1": -1.99, "In2": -1.93, "In3": -2.09, "In4": -2.07}, "mean_basin_volumes_Å3": {"Ca": 17.8, "La": 28.9, "In": 45.9}}, "ground_state": {"method": "r²SCAN", "program": "our DFT code", "energy_above_hull_meV_per_atom": 3, "magnetic_order": "ferromagnetic"}, "notes_on_the_results": {"notes": ["The remaining notes are on the crystal's structure and ground state.", "The crystal's relaxation began in space group Pmma with 12 atoms in the primitive cell, and didn't keep that symmetry."]}, "run_times": {"this_property": ["Our DFT code, r²SCAN single point with Bader charges (48 atoms, 64 k-points, spin-polarised): 8.8 min on 16 vCPUs (AMD EPYC)."]}}